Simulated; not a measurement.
{"formula": "LiNpZrSe4", "space_group": "Imma", "property": "magnetic ground state among collinear orders", "method": {"name": "r²SCAN+rVV10", "program": "dft", "known_error": "On compounds of Ce, Yb and the actinides in our tests, it told rightly whether a magnet has a net moment or is an antiferromagnet in 29 of 41, and gave moments to 30 of 43 that have no magnetic order."}, "notes": ["The moments are spins alone, and a site's is that within a sphere whose radius is about 0.4 of its atom's shortest bond.", "A label such as Se2 counts that element's sites, in the structure's order.", "The values with spin–orbit coupling rest on a further run, with no atom moved and the spins started along c. All the others leave it out. A small change in an actinide's spin doesn't show that the coupling matters little.", "The polarisation is averaged over about 0.1 eV.", "A partly filled 5f shell has several states in r²SCAN, and a calculation can end in one that is up to 0.1 eV per atom above the lowest, with another gap and another ranking of the magnetic orders.", "The moments on neptunium are the spins alone, without the orbital moment, which opposes the spin and is usually as large or larger. The real moments on neptunium, and their order, may be quite different, or they may vanish.", "r²SCAN+rVV10 can give a metal moments that are too large, or that the real one lacks, and can choose the wrong order."], "caution": "Some of these results are doubtful; see the notes after them.", "structure": {"cell": {"a": 7.83, "b": 8.355, "c": 11.469}, "sites": [["Li", "4e", 0, 0.25, 0.6284], ["Np", "4a", 0, 0, 0], ["Zr", "4c", 0.25, 0.25, 0.25], ["Se", "8h", 0, 0.0237, 0.2531], ["Se", "8i", 0.2536, 0.25, 0.016]], "relaxed_in": "r²SCAN+rVV10", "starting_structure": "a calculated one from the Alexandria database"}, "values": {"magnetic_order": "ferromagnetic", "kind_of_order_is_decided_in_this_method": false, "net_moment_μB_per_formula_unit": 4.0, "magnetisation_T": 0.25, "site_moments_μB": {"Np": 3.63, "Zr": 0.08, "Se2": -0.03}, "spin_polarisation_at_fermi_level_percent": 77, "with_spin_orbit": {"sizes_of_spin_moments_μB": {"Np": 3.47}, "net_spin_moment_μB_per_formula_unit": 3.86}, "without_it_on_the_same_k_points": {"sizes_of_spin_moments_μB": {"Np": 3.63}, "net_spin_moment_μB_per_formula_unit": 3.99}, "list_of_orders": [{"order": "parallel spins", "energy_meV_per_magnetic_atom": 0}, {"order": "spins opposed in none of the Np–Np pairs at 4.18 Å and half at 6.94 Å", "energy_meV_per_magnetic_atom": 1.1}, {"order": "spins opposed in none of the Np–Np pairs at 4.18 Å and all at 6.94 Å", "energy_meV_per_magnetic_atom": 2.3}, {"order": "spins opposed in half of the Np–Np pairs at 4.18 Å and half at 6.94 Å", "energy_meV_per_magnetic_atom": 4.5}, {"order": "spins opposed in all of the Np–Np pairs at 4.18 Å and half at 6.94 Å", "energy_meV_per_magnetic_atom": 6.0}]}, "ground_state": {"method": "r²SCAN+rVV10", "program": "dft", "energy_above_hull_meV_per_atom": 39}, "notes_on_the_results": {"notes": ["By their coarse meshes of k-points, the list's energies can be several meV off.", "The magnetic order is undecided, since the lowest states are too close to rank with confidence. One of them has opposed spins and no net moment, and the values are for another.", "This is the lowest state found from seven collinear starts. The list's distances and energies, per Np, are from rougher runs with fewer k-points, on the structure relaxed from parallel spins. With the full k-points, and relaxed only where that promised a gain, the best other state lies 1.1 meV per Np higher. The list leaves out further states, from +6.2 up.", "The minority spin has a gap of 1.40 eV, with the Fermi level within 0.05 eV of its upper edge. r²SCAN puts the filled 5f levels of neptunium too high and the empty ones too low, which can close a gap, and then makes its magnetic order and spin polarisation unreliable.", "The ground state's bands, in r²SCAN+rVV10, touch or overlap only slightly, and that functional can close a real gap.", "Spin–orbit coupling takes the ground state's density of states at the Fermi level from 0.08 to 0.13 per eV per atom."]}}